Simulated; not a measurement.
{"formula": "Ni3Pd13", "space_group": "Amm2", "property": "magnetic moments under pressure", "method": {"name": "r²SCAN, from cells of slightly less and more volume with the shape and atoms relaxed, at 0 K", "program": "dft", "known_error": "In our tests of r²SCAN on three strongly magnetic metals, the net moment's fall with pressure was within 12% of the measured one in two of them, but three times too small in YFe₂, and in 29 crystals whose d ln m/d ln V was 1 or more, another meta-GGA found no magnetic order in half, and typically differed by a factor of two in the rest."}, "notes": ["The remaining notes are on the crystal's structure and ground state.", "r²SCAN can give a metal moments that are too large, or that the real one lacks, and can choose the wrong order."], "caution": "Some of these results are doubtful; see the notes after them.", "structure": {"cell": {"a": 7.674, "b": 7.687, "c": 7.782}, "sites": [["Ni", "2a", 0, 0, 0], ["Ni", "4c", 0.2509, 0, 0.2506], ["Pd", "2a", 0, 0, 0.4959], ["Pd", "2b", 0.5, 0, 0.0039], ["Pd", "2b", 0.5, 0, 0.4985], ["Pd", "4c", 0.2442, 0, 0.7506], ["Pd", "4d", 0, 0.2372, 0.246], ["Pd", "4e", 0.5, 0.2449, 0.2509], ["Pd", "8f", 0.2454, 0.2448, 1.0004]], "relaxed_in": "r²SCAN", "starting_structure": "a calculated one from the Alexandria database"}, "values": {"log_moment_slope_with_log_volume": 0.32, "hydrostatic_bulk_modulus_GPa": 179}, "ground_state": {"method": "r²SCAN", "program": "dft", "energy_above_hull_meV_per_atom": 20, "magnetic_order": "ferromagnetic", "kind_of_order_is_decided_in_this_method": false}, "notes_on_the_results": {"notes": ["With 2% less and more volume (steps of 0.02 in ln V), and the shape and atoms relaxed, in the same magnetic order, the pressure changes by +3.77 and −3.38 GPa, which is a bulk modulus of 179 GPa. Each 1% of volume changes a by 0.33%, b by 0.32% and c by 0.35%.", "The integral of the spin density's size, which is 0.51 μB per atom, changes by −0.67% when squeezed and by +0.60% when stretched, so d ln m/d ln V is 0.32. The net moment changes by −0.044 and +0.040 μB per formula unit.", "Its elastic constants didn't settle whether the structure is mechanically stable, and these results are for it with its symmetry kept.", "The remaining notes are on the crystal's structure and ground state.", "A distortion to a lower symmetry shifts atoms by up to 0.03 Å, which is averaged out in the structure that is given."]}, "run_times": {"this_property": ["r²SCAN relaxation in a fixed cell, 7 runs (32 atoms, 210 k-points, spin-polarised): from 5.6 min (3 steps) to 24 min (4 steps) on 16 vCPUs, summing to 88 min."]}}